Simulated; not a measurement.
{"formula": "KP15", "space_group": "P-1", "property": "relaxed structure and formation energy", "method": {"name": "r²SCAN+rVV10", "program": "dft", "known_error": "On layered crystals in our tests, it missed measured formation enthalpies by 0.08 eV per atom and volumes by 1.9% on average. Its competing phases and elements may have used any of our builds. Put on one zero, their energies agreed within 0.13 meV per atom in nine of ten, but about one magnetic run in fifty ended in another state."}, "notes": ["A learned potential took the relaxation's first steps, and DFT finished it. No distortion of lower symmetry was looked for, except any that an order of spins or orbitals brings, so the crystal may be unstable against one.", "The hull is built from a list of measured and predicted phases of these elements, in the same method. Most of those were relaxed by a learned potential and then loosely by DFT, which in a few left the potential's cell as it was.", "A label such as P1 counts that element's sites, in the structure's order.", "The formation energy is relative to bcc K and black P (measured enthalpies usually start from red P or else from white P, which lies higher).", "Our list of phases has no other structure of this formula, so none was compared.", "The relaxed crystal is itself among the listed phases, one from the Materials Project.", "The gap in r²SCAN+rVV10 is typically 20 to 30% too narrow, by our tests."], "caution": "Some of these results are doubtful; see the notes after them.", "structure": {"cell": {"a": 7.182, "b": 9.184, "c": 11.956, "alpha": 89.48, "beta": 78.31, "gamma": 71.67}, "sites": [["K", "2i", 0.216, 0.2902, 0.4974], ["P", "2i", 0.0113, 0.1569, 0.0899], ["P", "2i", 0.021, 0.0688, 0.6765], ["P", "2i", 0.0281, 0.6052, 0.8499], ["P", "2i", 0.1078, 0.7337, 0.1978], ["P", "2i", 0.1156, 0.5998, 0.6663], ["P", "2i", 0.2106, 0.9141, 0.778], ["P", "2i", 0.2489, 0.0053, 0.3169], ["P", "2i", 0.2854, 0.6208, 0.3227], ["P", "2i", 0.3044, 0.0405, 0.1299], ["P", "2i", 0.3131, 0.5155, 0.9113], ["P", "2i", 0.3361, 0.8091, 0.0646], ["P", "2i", 0.3432, 0.7069, 0.6578], ["P", "2i", 0.386, 0.2695, 0.8702], ["P", "2i", 0.4681, 0.4094, 0.2199], ["P", "2i", 0.483, 0.7685, 0.3167]], "relaxed_in": "r²SCAN+rVV10", "before_relaxation": {"source": "a calculated one from the Materials Project", "space_group": "P-1", "cell": {"a": 7.325, "b": 9.311, "c": 12.249, "alpha": 89.32, "beta": 78.45, "gamma": 70.29}, "sites": [["K", "2i", 0.2184, 0.2857, 0.4976], ["P", "2i", 0.0115, 0.1601, 0.0959], ["P", "2i", 0.0186, 0.0678, 0.6795], ["P", "2i", 0.0326, 0.6054, 0.8421], ["P", "2i", 0.1128, 0.7368, 0.1978], ["P", "2i", 0.1216, 0.6012, 0.6639], ["P", "2i", 0.2057, 0.9102, 0.7777], ["P", "2i", 0.2445, 0.0029, 0.3164], ["P", "2i", 0.2875, 0.6226, 0.3197], ["P", "2i", 0.3004, 0.0388, 0.1345], ["P", "2i", 0.3109, 0.5147, 0.9052], ["P", "2i", 0.3367, 0.8106, 0.0693], ["P", "2i", 0.3424, 0.7054, 0.6594], ["P", "2i", 0.3908, 0.2706, 0.8655], ["P", "2i", 0.4733, 0.4125, 0.2204], ["P", "2i", 0.478, 0.767, 0.3162]]}}, "values": {"formation_energy_eV_per_atom": -0.128, "energy_above_hull_meV_per_atom": 0, "cohesive_energy_eV_per_atom": 3.51, "band_gap_eV": 1.47, "density_g_per_cm3": 2.29, "volume_Å3_per_atom": 22.87, "magnetic_order": "none", "dimensions_of_bonding": 2, "is_polar": false, "nearest_neighbours_Å": {"P–P": 2.14, "K–P": 3.3}, "neighbours": {"K": "9 P at 3.30 to 3.77 Å [1 more P at 3.95 Å]", "P1, P3, P6, P9, P10, P13 and P14": "3 P at 2.15 to 2.25 Å", "P2 and P12": "3 P at 2.14 to 2.23 Å and 1 K at 3.34 Å", "P4 and P11": "3 P at 2.20 to 2.31 Å", "P5": "2 P at 2.14 and 2.15 Å (98° apart) and 2 K at 3.30 Å", "P7 and P15": "3 P at 2.23 to 2.29 Å and 1 K at 3.33 Å", "P8": "3 P (1 at 2.19, 1 at 2.20 and 1 at 2.24 Å) and 2 K at 3.65 and 3.77 Å"}, "lowest_mixture_of_other_formulas": [{"formula": "P", "share_of_atoms": 0.625}, {"formula": "KP5", "space_group": "Pmc2_1", "share_of_atoms": 0.375, "formation_energy_eV_per_atom": -0.302, "structure_is_by_analogy": true}], "energy_above_that_mixture_meV_per_atom": -15}, "measured": ["Measured: band gap 1.8 eV (single crystal, photoluminescence band peak).", "Measured: band gap 1.8 eV (single crystal, photoluminescence)."], "notes_on_the_results": {"notes": ["The strongest bonds, judged by their lengths, form layers, and the shortest contact between those is P–P at 3.33 Å.", "No moments survive from a start with parallel spins.", "Whether the band gap is direct is left open, since the calculated cell is nearly 3 copies of a smaller one, whose bands it folds together."]}, "run_times": {"relaxation_and_ground_state": ["The learned potential PET-MAD, first guess at the structure, which DFT may not use (32 atoms): 14 s on 4 vCPUs (Intel Xeon).", "r²SCAN+rVV10 single point (32 atoms, 12 k-points, spin-polarised): 8 s on 16 vCPUs (Intel Xeon).", "r²SCAN+rVV10 relaxation, 2 runs (32 atoms): 16 s (12 k-points, 9 steps) and 20 s (60 k-points, 2 steps) on 16 vCPUs (Intel Xeon).", "r²SCAN+rVV10 single point with band energies, 3 runs (32 atoms, 18 k-points): from 16 s (bands at 15 k-points) to 30 s (bands at 96 k-points) on 16 vCPUs (Intel Xeon), summing to 70 s.", "Together these used 31 vCPU-minutes."]}}